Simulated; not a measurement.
{"formula": "SrHg2O2Cl2", "space_group": "P2_1/c", "property": "relaxed structure and formation energy", "method": {"name": "r²SCAN", "program": "dft", "known_error": "On oxides and halides in our tests, it missed measured formation enthalpies by 0.07 eV per atom and volumes by 1% on average. Its competing phases and elements may have used any of our builds. Put on one zero, their energies agreed within 0.13 meV per atom in nine of ten, but about one magnetic run in fifty ended in another state."}, "notes": ["A learned potential took the relaxation's first steps, and DFT finished it. No distortion of lower symmetry was looked for, except any that an order of spins or orbitals brings, so the crystal may be unstable against one.", "The values with spin–orbit coupling rest on a further run, with no atom moved. All the others leave it out.", "The hull is built from a list of measured and predicted phases of these elements, in the same method. Most of those were relaxed by a learned potential and then loosely by DFT, which in a few left the potential's cell as it was.", "A label such as Hg1 counts that element's sites, in the structure's order.", "Our list of phases has no other structure of this formula, so none was compared.", "The gap in r²SCAN is typically 20 to 30% too narrow, by our tests."], "values": {"formation_energy_eV_per_atom": -1.493, "energy_above_hull_meV_per_atom": 0, "cohesive_energy_eV_per_atom": 3.06, "band_gap_eV": 2.18, "gap_is_direct": false, "least_direct_gap_eV": 2.22, "density_g_per_cm3": 6.8, "volume_Å3_per_atom": 20.63, "magnetic_order": "none", "formation_energy_with_spin_orbit_eV_per_atom": -1.494, "band_gap_with_spin_orbit_eV": 2.15, "least_direct_gap_with_spin_orbit_eV": 2.18, "dimensions_of_bonding": 3, "is_polar": false, "nearest_neighbours_Å": {"Hg–O": 2.05, "Sr–O": 2.54, "Sr–Cl": 2.94, "Hg–Cl": 2.99}, "neighbours": {"Sr": "3 O (2 at 2.54 and 1 at 2.76 Å) and 5 Cl at 2.94 to 3.24 Å", "Hg1": "2 O at 2.05 and 2.06 Å (174° apart), 4 Cl at 2.99 to 3.19 Å and 1 Hg at 3.19 Å", "Hg2": "3 O (1 at 2.07, 1 at 2.08 and 1 at 2.58 Å, the nearest two 167° apart), 3 Cl (1 at 3.10, 1 at 3.25 and 1 at 3.27 Å) and 1 Hg at 3.19 Å [1 more Cl at 3.56 Å]", "O1": "2 Hg at 2.06 and 2.07 Å (101° apart) and 2 Sr at 2.54 and 2.76 Å", "O2": "3 Hg (1 at 2.05, 1 at 2.08 and 1 at 2.58 Å, the nearest two 108° apart) and 1 Sr at 2.54 Å", "Cl1": "3 Sr (1 at 2.94, 1 at 3.00 and 1 at 3.24 Å) and 2 Hg at 3.04 and 3.19 Å", "Cl2": "5 Hg at 2.99 to 3.27 Å and 2 Sr at 3.02 and 3.18 Å"}, "shortest_distances_of_other_pairs_Å": {"Sr–Hg": 3.63}, "lowest_mixture_of_other_formulas": [{"formula": "Hg5O4Cl2", "space_group": "Ibam", "share_of_atoms": 0.524, "formation_energy_eV_per_atom": -0.529, "structure_is_from": "the Materials Project"}, {"formula": "Sr2HgO2Cl2", "space_group": "C2/m", "share_of_atoms": 0.333, "formation_energy_eV_per_atom": -2.307, "structure_is_by_analogy": true}, {"formula": "SrCl2", "space_group": "Fm-3m", "share_of_atoms": 0.143, "formation_energy_eV_per_atom": -2.853, "structure_is_from": "the Materials Project"}], "energy_above_that_mixture_meV_per_atom": -39}, "structure": {"cell": {"a": 8.297, "b": 7.103, "c": 11.597, "beta": 122.32}, "sites": [["Sr", "4e", 0.1523, 0.1236, 0.3752], ["Hg", "4e", 0.233, 0.5629, 0.6051], ["Hg", "4e", 0.397, 0.6696, 0.3658], ["O", "4e", 0.1522, 0.6827, 0.7288], ["O", "4e", 0.3266, 0.0767, 0.9972], ["Cl", "4e", 0.0924, 0.1777, 0.6273], ["Cl", "4e", 0.4572, 0.6024, 0.1137]], "relaxed_in": "r²SCAN", "before_relaxation": {"source": "a calculated one from the Materials Project", "space_group": "P2_1/c", "cell": {"a": 8.454, "b": 7.164, "c": 11.785, "beta": 122.09}, "sites": [["Sr", "4e", 0.1515, 0.1236, 0.3754], ["Hg", "4e", 0.235, 0.5633, 0.6066], ["Hg", "4e", 0.3954, 0.6698, 0.3678], ["O", "4e", 0.1509, 0.6819, 0.7298], ["O", "4e", 0.3266, 0.0786, 0.9969], ["Cl", "4e", 0.0878, 0.181, 0.6269], ["Cl", "4e", 0.4546, 0.6, 0.1125]]}}, "notes_on_the_results": {"notes": ["Through its 3 O and 5 Cl, Sr shares faces with 3 Hg, edges with 4 Sr and 3 Hg, and corners with 2 Sr and 8 Hg. Through its 2 O and 4 Cl, Hg1 shares faces with 1 Sr and 1 Hg, edges with 3 Sr and 3 Hg, and corners with 4 Sr and 4 Hg (Hg–Cl–Hg 119 to 162°). Through its 3 O and 3 Cl, Hg2 shares faces with 2 Sr and 1 Hg, edges with 4 Hg, and corners with 4 Sr and 6 Hg (Hg–Cl–Hg 108 to 162°).", "The formation energy is relative to fcc Sr (ferromagnetic in r²SCAN, unlike the real metal; the moments lower that metal by about 8 meV per Sr atom), solid Hg, O₂ molecules and Cl₂ molecules.", "The relaxed crystal is itself among the listed phases, one from the Materials Project, and the Materials Project or the COD lists a sample in its space group.", "No moments survive from a start with parallel spins.", "The band gap is indirect, from a point near k = (0.5, 0.16, 0) to Γ. The least direct gap lies at Γ. Here k is in the reciprocal axes of the conventional cell."]}, "run_times": {"relaxation_and_ground_state": ["r²SCAN single point, 3 runs (28 atoms): from 46 s (12 k-points) to 70 s (72 k-points) on 4 vCPUs, summing to 2.9 min.", "r²SCAN relaxation (28 atoms, 18 k-points, 4 steps): 23 s on 4 vCPUs (AMD EPYC 9R45).", "r²SCAN single point with band energies, 4 runs (28 atoms, 18 k-points): from 34 s (bands at 23 k-points) to 1.9 min (bands at 69 k-points) on 4 vCPUs (Intel Xeon), summing to 4.4 min.", "r²SCAN+SOC single point with band energies (28 atoms, 12 k-points, bands at 13 k-points): 50 s on 4 vCPUs (AMD EPYC 9R45).", "Together these used 34 vCPU-minutes."]}}